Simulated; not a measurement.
{"formula": "Na3Ca2EuBiSb2", "space_group": "Amm2", "property": "refractive index and optical absorption", "method": {"name": "r²SCAN+rVV10 by independent particles, moved to HSE06's gap, without excitons, local fields, phonons or spin–orbit coupling", "program": "dft", "known_error": "In our test on PbTe, whose gap spin–orbit coupling nearly closes, this method falsely made it a solar cell of 28% efficiency."}, "notes": ["Spin–orbit coupling, which is left out, may change the gap and this spectrum.", "The onsets share the error of HSE06's gap. In our tests on three rock-salt chalcogenides of divalent europium, HSE06's gap was 1 to 1.5 eV narrower than the measured one, and we have no test on its other compounds.", "The remaining notes are on the crystal's structure and ground state.", "r²SCAN can make the volume of a compound of divalent Eu 5% too small.", "r²SCAN puts europium's filled 4f states too high, so the real gap may be much wider than r²SCAN's.", "The ground state's two gaps alone don't show whether spin–orbit coupling has inverted the bands.", "With spin–orbit coupling a gap in r²SCAN+rVV10 is usually too narrow, unless the bands are inverted, so it needn't be nearer the real one than the gap without.", "r²SCAN+rVV10 can choose the wrong magnetic order, or give one to a crystal that really has none."], "caution": "Some of these results are doubtful; see the notes after them.", "values": {"refractive_index_at_long_wavelengths": 2.91, "electronic_permittivity": 8.46, "refractive_index_at_589_nm": 3.16, "refractive_index_at_589_nm_by_polarisation": {"along a": 3.23, "along b": 3.13, "along c": 3.13}, "birefringence_at_long_wavelengths": 0.064, "birefringence_at_589_nm": 0.098, "abbe_number": null, "onset_of_direct_absorption_at_1_per_μm_eV": 1.12, "onset_above_band_gap_eV": 0.03, "onset_of_direct_absorption_at_10_per_μm_eV": 2.66, "direct_absorption_at_589_nm_per_μm": 5.4, "efficiency_of_an_ideal_solar_cell_0.5_μm_thick_by_direct_absorption_percent": 30.4}, "structure": {"cell": {"a": 4.738, "b": 14.01, "c": 7.99}, "sites": [["Na", "2a", 0, 0, 0], ["Na", "4d", 0, 0.1226, 0.3678], ["Ca", "4e", 0.5, 0.21, 0.0371], ["Eu", "2b", 0.5, 0, 0.6695], ["Bi", "2b", 0.5, 0, 0.2424], ["Sb", "4d", 0, 0.1689, 0.7472]], "relaxed_in": "r²SCAN+rVV10", "starting_structure": "a calculated one from the Open Quantum Materials Database"}, "ground_state": {"method": "r²SCAN+rVV10", "program": "dft", "energy_above_hull_meV_per_atom": 4, "magnetic_order": "ferromagnetic", "kind_of_order_is_decided_in_this_method": false}, "notes_on_the_results": {"notes": ["Spin–orbit coupling takes much of r²SCAN+rVV10's gap, so this spectrum, which lacks it, may be far from the real one.", "Every transition is moved up by 0.78 eV, which makes the least direct gap 1.09 eV, as in HSE06. That is also its band gap.", "The transition across r²SCAN+rVV10's least direct gap, at Γ, is weak: its Kane energy 2|p|²/m is 0.43 eV, as a mean over polarisations (1.3 along a, 0.00 along b and 0.00 along c). The first transition at that point whose mean Kane energy is 1 eV or more lies 1.22 eV higher.", "Some polarisation reaches 1 per μm at 1.09 eV, and at 1.57 eV all of them do, a spread of 0.48 eV. By axis, it is first reached at 1.09 eV along a, 1.50 eV along b and 1.57 eV along c.", "Up to 8 eV, the mean ε₂, smoothed by 0.1 eV, has peaks of 1.8 at 2.0 eV and 17 at 3.7 eV.", "Light of 589 nm lies above the direct gap, so the index there is the real part of a complex one, which we haven't tested and which can change fast with the wavelength. The mean index rises by 0.3859 from 656 to 486 nm, for an Abbe number of 5.6, which doesn't count, since the crystal absorbs at or near those wavelengths.", "Sunlight (AM1.5G) offers 44.4 mA/cm² above the band gap of 1.09 eV, of which a film 500 nm thick on a mirror, with no reflection at its front, absorbs 41.5. With only the radiative loss of a perfect absorber with that gap, a film's efficiency would be 30.4%. That is as uncertain as the absorption near the edge.", "The shift exceeds the gap that it corrects, so the strength of the absorption near the edge is uncertain. Where that absorption is strong, the index is uncertain too, even at long wavelengths. In a magnet one shift for all transitions is crude, and those within an ion's own shell, which colour many such crystals, are missing. With Bi, spin–orbit coupling could lower the edge by anything from almost nothing to about 1.2 eV, and no value from this spectrum is corrected for that. If p, d or f levels of Bi and Sb form a band edge, spin–orbit coupling mixes them, which can brighten a weak or forbidden transition, though not one that parity forbids, and can shrink the spread between polarisations. r²SCAN+rVV10 misplaces the f levels of Eu, so the transitions from or to them are unreliable.", "The remaining notes are on the crystal's structure and ground state.", "The magnetic order is undecided, since the lowest states are too close to rank with confidence.", "The gap depends on the order: in r²SCAN+rVV10 and on the same k-points, another state, with opposed spins and no net moment, has a gap that is 0.11 eV wider."]}, "run_times": {"this_property": ["HSE06 single point with band energies (9 atoms, 32 k-points, bands at 3 k-points, spin-polarised): 37 s on 16 vCPUs (Intel Xeon).", "r²SCAN+rVV10 single point with independent-particle optics (9 atoms, 240 k-points, 120-point k-mesh for the optics, 128 bands, k·p interpolation between the k-points, spin-polarised): 1.8 min on 16 vCPUs (Intel Xeon).", "r²SCAN+rVV10 single point with independent-particle optics (9 atoms, 240 k-points, 1 k-point for the optics, 35 empty bands, spin-polarised): 2.0 min on 16 vCPUs (Intel Xeon).", "Together these used 71 vCPU-minutes."]}}